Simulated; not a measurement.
{"property": "core-level binding energies and their shifts (XPS)", "surface": "amorphous SiO₂ with 4.1 OH per nm²", "species": "Hhfac (hexafluoroacetylacetone (enol)), adsorbed whole. No atom of it is within bonding distance of the surface. It accepts 1 hydrogen bond.", "structure_from": "r²SCAN+rVV10 in our DFT code relaxed it, after a search with a learned potential. It's the lowest structure found in which the adsorbate stays whole, and its reactions, which may lead lower, weren't searched for. In that functional it lies at -0.92 eV from the clean slab and the free adsorbate.", "series": ["Core levels after adsorption of the β-diketones on amorphous SiO₂ with 4.1 OH per nm², changing the end groups", "Core levels after adsorption of Hhfac on hydroxylated amorphous oxides, changing the oxide", "Core levels after adsorption of Hhfac on hydroxylated SiO₂, changing its form and face", "Core levels after adsorption of Hhfac on the metals, nitrides and oxides that meet in selective deposition, changing the surface", "Core levels after adsorption of Hhfac on amorphous SiO₂, changing how the surface is ended"], "slab": "The slab was cut from a glass that the learned potential PET-MAD-S 1.6 quenched from the melt, and that r²SCAN+rVV10 relaxed to zero stress. Its lower part is held, and the cut bonds there are capped with H or OH. That potential chose which silanols to condense, and annealed the top, and r²SCAN+rVV10 then chose among several forms. Here its cell has 62 O, 29 Si, 14 H, 5 C and 6 F in all, on 1.45 nm², which makes 0.69 of the added species per nm². This is one patch of 1.5 nm² of one glass, whose sites differ from each other and from other patches'. It has strained small rings, and hollows about 5 Å deep. The clean face is metastable, as a rearranged form of a slab of 101 atoms lies about 1.6 eV lower in r²SCAN+rVV10.", "definition": "A binding energy is the energy that takes one electron out of that atom's core shell, with the other electrons relaxed and the nuclei held, as in the main line of an X-ray photoelectron spectrum (XPS). It counts from the clean face's vacuum level, with the substrate's own lines held where they are on the clean face, as spectra are aligned in practice. A measured spectrum counts from the sample's Fermi level, and so lies several eV lower, so it's the distances between the lines here, the substrate's included, that compare with one. A shift is this line less the other, so that a positive one is a higher binding energy. Its initial-state part is the change in the depth of the shell's Kohn–Sham level without a hole, and its final-state part is the rest, which is negative where the hole is better screened. Satellites, multiplets and vibrations are left out.", "method": "Plane-wave PAW DFT in VASP 6.6.1, in r²SCAN, HSE06 and PBEsol, all on that one structure, with a cutoff of 450 eV, real-space projectors, Gaussian smearing of 0.05 eV, the Γ point, and the Coulomb kernel cut off across the vacuum. The PAW files are O, Si_GW, H, C and F. Each energy is the difference of two self-consistent total energies, with and without the hole (ΔSCF). The hole is spherical and has no spin, and the rest of the core is frozen. The runs have no spin. The electron leaves the slab. Our own classical correction turns the thin slab, with a hole in every cell, into a thick solid with one hole. It treats the hole as a charge in a layered dielectric (after Komsa and Pasquarello, Phys. Rev. Lett. 110, 095505, 2013), whose permittivity is the slab's own answer to a field in r²SCAN. With a hole the bands' fillings are held, with few or no empty bands, so VASP's warnings of too few bands and of their order are expected. The energy is minimised until a step gains under 3 meV, or for at most 16 steps (twice, if those still gain over 30), in PBEsol from the ground state's orbitals, and then in each other functional from the last one's. That aims at the state which grows out of the ground state, though where the hole pulls an empty level down, electrons can drift into it. Charges are Bader's, from critic2, and count the hole's own. They're only a rough guide to a shift, since a hole makes its atom's basin swell, and the border between two atoms of one element moves easily. So a species' gain of Bader electrons overstates what the hole draws from the slab, most of all where its atom is bonded to the surface. A bond here is a distance within about 0.4 Å of the sum of two covalent radii.", "scale": "The calculation gives only differences, so each functional is made to match one measured line of each element, which no shift depends on: F 1s at 694.31 eV in HF gas (as given by Beach, 1985); O 1s at 539.9 eV in H2O gas (as given by Ozaki et al., 2016); C 1s at 290.84 eV in CH4 gas (as given by Wang and Chong, 2025); Si 2p3/2 at 107.1 eV in SiH4 gas (our estimate from the 107.3 eV that Ozaki et al., 2016 give for Si 2p, which we take for the doublet's centre).", "known_errors": "Our lab check was on OH, water and small molecules on oxides, half of them on TiO₂. r²SCAN missed 14 measured shifts between two lines of one element in one sample by 0.30 eV on average, or 11% of their mean size (HSE06 by 0.31 eV and PBEsol by 0.29 eV), and by 1.1 at most, and had the right sign in 14 of the 14 of 0.2 eV or more. It missed 4 distances between lines of unlike elements by 0.34 eV on average, or 0.16% (HSE06 by 0.26 eV and PBEsol by 0.53 eV), and by 0.5 at most. That met our own marks. It had no case like this one, with such a species on this sort of substrate, so these values' errors may be larger. On the molecules by which we chose the PAW files, r²SCAN's shifts differed on average from those of all-electron PySCF, whose whole core relaxes, by 0.03 eV for F (3%; 8 molecules; 0.01 eV in the final-state part alone), 0.03 eV for O (2%; 8 molecules; 0.05 eV in the final-state part alone), 0.05 eV for C (1%; 10 molecules; 0.03 eV in the final-state part alone) and 0.18 eV for Si (7%; 6 molecules; 0.11 eV in the final-state part alone). In tests on a few insulators and semiconductors, a line moved by 0.03 eV on average and 0.16 at most with the holes twice as far apart, at the same coverage (21 holes, in PBEsol); by 0.03 eV on average and 0.10 at most with a thicker slab (9 holes, in PBEsol); by 0.01 eV on average and 0.08 at most with a finer k-mesh (15 holes, in PBEsol); by 0.03 eV on average and 0.13 at most with a cutoff of 600 eV and exact projectors (9 holes, in r²SCAN). Between our thin slabs of one compound, the distance of the substrate's own lines from each other varies by up to about 0.4 eV (0.7 in SrTiO₃). No shift of a surface species from a free molecule was checked against measurements, and such a one also has the error of the face's vacuum level. The lines are for this coverage, and include the field of the species in the other cells. In three PBEsol tests outside metals, a quarter of the coverage moved a line by 0.14 to 0.37 eV, or 14 to 27% of the species' change to the vacuum level. A line also depends on its structure: bonds 0.02 Å shorter moved one molecule's Hf 4f by 0.22 eV.", "substrate": {"about": "Its own lines are of a hole on one atom near the clean slab's middle, which is only 5 Å under its outermost atoms, moved by their initial-state shifts to the mean of that element's atoms there.", "binding_energy_eV": {"Si 2p3/2": {"r²SCAN": 108.86, "HSE06": 108.91, "PBEsol": 108.59}, "O 1s": {"r²SCAN": 538.2, "HSE06": 538.17, "PBEsol": 538.16}}, "standard_deviation_of_those_atoms'_levels_in_r²SCAN_eV": {"Si": 0.18, "O": 0.16}, "electronic_permittivity_in_the_slab's_middle_in_r²SCAN": 2.3, "change_of_the_vacuum_level_from_the_clean_face's_in_r²SCAN_eV": 0.11}, "lines": [{"line": "F 1s", "atom": "F1", "which_is": "F in Hhfac (which has no bond to the surface), bonded to C", "atoms_like_it_with_itself": 6, "bond_lengths_ang": {"C": [1.33]}, "height_over_the_clean_face's_outermost_heavy_atom_ang": 2.2, "binding_energy_eV": {"r²SCAN": 693.95, "HSE06": 693.98, "PBEsol": 693.88}, "shifts": [{"from": "free Hhfac's F bonded to C (the mean of 6 such atoms, at 694.49 eV in r²SCAN, which lie from 694.41 to 694.63)", "eV": {"r²SCAN": -0.53, "HSE06": -0.56, "PBEsol": -0.56}, "initial-state_part_in_r²SCAN_eV": -0.05, "final-state_part_in_r²SCAN_eV": -0.48}], "in_r²SCAN": {"bader_charge_without_and_with_the_hole_e": [-0.66, 0.07], "species'_gain_of_bader_electrons_with_the_hole": 0.03, "range_of_the_like_atoms'_initial-state_shifts_from_this_one_eV": [-0.07, 0.53], "correction_for_the_hole's_images_already_included_eV": 2.58}}, {"line": "O 1s", "atom": "O2", "which_is": "O in Hhfac (which has no bond to the surface), bonded to C", "atoms_like_it_with_itself": 1, "bond_lengths_ang": {"C": [1.24]}, "hydrogen_bonds": ["accepted from O, 1.84 Å from the H", "accepted from O, 1.68 Å from the H"], "height_over_the_clean_face's_outermost_heavy_atom_ang": 0.1, "binding_energy_eV": {"r²SCAN": 538.45, "HSE06": 538.44, "PBEsol": 538.47}, "shifts": [{"from": "the substrate's own line", "eV": {"r²SCAN": 0.25, "HSE06": 0.27, "PBEsol": 0.31}, "initial-state_part_in_r²SCAN_eV": 0.78, "final-state_part_in_r²SCAN_eV": -0.53}, {"from": "free Hhfac's O bonded to C", "eV": {"r²SCAN": -0.45, "HSE06": -0.47, "PBEsol": -0.47}, "initial-state_part_in_r²SCAN_eV": 0.35, "final-state_part_in_r²SCAN_eV": -0.8}], "in_r²SCAN": {"bader_charge_without_and_with_the_hole_e": [-1.16, -0.7], "species'_gain_of_bader_electrons_with_the_hole": 0.06, "correction_for_the_hole's_images_already_included_eV": 2.42}}, {"line": "C 1s", "atom": "C3", "which_is": "C in Hhfac (which has no bond to the surface), bonded to 3 F and C", "atoms_like_it_with_itself": 2, "bond_lengths_ang": {"F": [1.33, 1.34, 1.34], "C": [1.52]}, "height_over_the_clean_face's_outermost_heavy_atom_ang": 2.2, "binding_energy_eV": {"r²SCAN": 298.4, "HSE06": 298.64, "PBEsol": 298.15}, "shifts": [{"from": "free Hhfac's C bonded to 3 F and C (the one at 299.11 eV in r²SCAN, 1.34, 1.34, 1.34 and 1.52 Å from its heavy neighbours)", "eV": {"HSE06": -0.72, "PBEsol": -0.74}, "initial-state_part_in_r²SCAN_eV": -0.1, "final-state_part_in_r²SCAN_eV": -0.61}], "in_r²SCAN": {"bader_charge_without_and_with_the_hole_e": [1.91, 0.89], "species'_gain_of_bader_electrons_with_the_hole": 0.04, "range_of_the_like_atoms'_initial-state_shifts_from_this_one_eV": [0.0, 0.22], "correction_for_the_hole's_images_already_included_eV": 2.56}}, {"line": "O 1s", "atom": "O4", "which_is": "O in Hhfac (which has no bond to the surface), bonded to H and C", "atoms_like_it_with_itself": 1, "bond_lengths_ang": {"H": [1.0], "C": [1.3]}, "hydrogen_bonds": ["donated to O, 1.68 Å from the H"], "height_over_the_clean_face's_outermost_heavy_atom_ang": 1.5, "binding_energy_eV": {"r²SCAN": 539.98, "HSE06": 539.96, "PBEsol": 539.91}, "shifts": [{"from": "the substrate's own line", "eV": {"r²SCAN": 1.78, "HSE06": 1.79, "PBEsol": 1.75}, "initial-state_part_in_r²SCAN_eV": 1.67, "final-state_part_in_r²SCAN_eV": 0.11}, {"from": "free Hhfac's O bonded to H and C", "eV": {"r²SCAN": -0.45, "HSE06": -0.45, "PBEsol": -0.49}, "initial-state_part_in_r²SCAN_eV": 0.22, "final-state_part_in_r²SCAN_eV": -0.67}], "in_r²SCAN": {"bader_charge_without_and_with_the_hole_e": [-1.17, -0.72], "species'_gain_of_bader_electrons_with_the_hole": 0.05, "correction_for_the_hole's_images_already_included_eV": 2.47}}, {"line": "C 1s", "atom": "C5", "which_is": "C in Hhfac (which has no bond to the surface), bonded to O and 2 C", "atoms_like_it_with_itself": 2, "bond_lengths_ang": {"O": [1.3], "C": [1.37, 1.52]}, "height_over_the_clean_face's_outermost_heavy_atom_ang": 1.4, "binding_energy_eV": {"r²SCAN": 293.72, "HSE06": 293.88, "PBEsol": 293.63}, "shifts": [{"from": "free Hhfac's C bonded to O and 2 C (the one at 294.33 eV in r²SCAN, 1.31, 1.36 and 1.52 Å from its heavy neighbours)", "eV": {"r²SCAN": -0.6, "HSE06": -0.6, "PBEsol": -0.63}, "initial-state_part_in_r²SCAN_eV": 0.13, "final-state_part_in_r²SCAN_eV": -0.73}], "in_r²SCAN": {"bader_charge_without_and_with_the_hole_e": [0.68, -0.4], "species'_gain_of_bader_electrons_with_the_hole": 0.05, "range_of_the_like_atoms'_initial-state_shifts_from_this_one_eV": [0.0, 0.13], "correction_for_the_hole's_images_already_included_eV": 2.47}}, {"line": "C 1s", "atom": "C6", "which_is": "C in Hhfac (which has no bond to the surface), bonded to H and 2 C", "atoms_like_it_with_itself": 1, "bond_lengths_ang": {"H": [1.08], "C": [1.37, 1.41]}, "height_over_the_clean_face's_outermost_heavy_atom_ang": 0.8, "binding_energy_eV": {"r²SCAN": 291.12, "HSE06": 291.15, "PBEsol": 291.11}, "shifts": [{"from": "free Hhfac's C bonded to H and 2 C", "eV": {"r²SCAN": -0.67, "HSE06": -0.69, "PBEsol": -0.69}, "initial-state_part_in_r²SCAN_eV": 0.01, "final-state_part_in_r²SCAN_eV": -0.68}], "in_r²SCAN": {"bader_charge_without_and_with_the_hole_e": [0.12, -1.24], "species'_gain_of_bader_electrons_with_the_hole": 0.05, "correction_for_the_hole's_images_already_included_eV": 2.45}}], "agreement_of_the_functionals": {"shifts_whose_sign_they_agree_on": 8, "shifts_whose_sign_they_disagree_on": 0, "their_mean_span": "0.03 eV, or 5% of the shifts' mean size"}, "clean_face's_top_atoms'_binding_energies_in_r²SCAN_eV": ["O bonded to H and Si, 0.0 Å deep: 537.80", "O bonded to H and Si, 0.4 Å deep: 538.92", "O bonded to 2 Si, 2.8 Å deep: 538.15"], "structure": {"about": "In Å, with z along the outward normal. The atoms with lines are numbered, and the rest of the species and the slab's nearest atoms follow.", "cell_ang": [[12.048, 0.0, 0.0], [-0.184, 12.041, 0.0], [0.0, 0.0, 24.0]], "atoms": ["F1 0.00 0.00 0.00", "O2 -4.45 -0.15 -2.16", "C3 -0.81 -1.06 -0.06", "O4 -2.96 -1.70 -0.75", "C5 -2.11 -0.71 -0.78", "C6 -2.32 0.49 -1.38", "C -3.54 0.70 -2.06", "F -0.17 -2.04 -0.72", "F -1.06 -1.48 1.18", "C -3.73 2.07 -2.74", "F -2.84 2.23 -3.73", "F -4.96 2.18 -3.26", "F -3.56 3.07 -1.87", "H -1.54 1.25 -1.37", "H -3.75 -1.41 -1.29", "H -6.24 0.09 -2.50", "H -6.48 3.88 -2.63", "O 0.86 2.06 -2.24", "O -7.20 0.21 -2.53", "O -0.05 -0.01 -3.47", "O -3.82 -3.25 -3.53", "O -4.58 3.87 -5.78", "O -4.33 1.20 -6.20", "O -1.52 -2.09 -3.48", "O 1.04 -2.51 -3.56", "O -7.18 4.55 -2.61", "O -3.32 -1.13 -5.14", "O -7.60 1.12 -5.00", "Si -0.13 -1.50 -4.05", "H 1.18 2.98 -2.32", "Si 1.08 1.15 -3.54", "Si -4.98 2.60 -6.75", "Si -2.73 -2.49 -4.46"]}, "run_times": ["the ground state of a slab in VASP, in PBEsol and then r²SCAN and then HSE06, with its answer to a field (116 atoms): 1,122 s on 16 vCPUs (Intel Xeon).", "a core hole of a slab in VASP, in PBEsol and then r²SCAN and then HSE06, 6 runs (116 atoms): 537 to 878 s each on 16 vCPUs (AMD EPYC, Intel Xeon)."]}